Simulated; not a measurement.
{"formula": "MgCoSn2V3(PO4)6", "space_group": "P1", "property": "magnetic ground state among collinear orders", "method": {"name": "r²SCAN+U (U = 2.3 eV on Co and 1 eV on V)", "program": "dft", "known_error": "On oxides and halides with a U in our tests, it told rightly whether a magnet has a net moment or is an antiferromagnet in 158 of 184, missed measured ordered moments by 0.3 μB on average, and gave an order to 10 of 11 that really have none. Its competing phases and elements may have used any of our builds. Put on one zero, their energies agreed within 0.13 meV per atom in nine of ten, but about one magnetic run in fifty ended in another state."}, "notes": ["The moments are spins alone, and a site's is that within a sphere whose radius is about 0.4 of its atom's shortest bond.", "A label such as V1 counts that element's sites, in the structure's order.", "The values with spin–orbit coupling rest on a further run, with no atom moved and the spins started along c. All the others leave it out.", "In our tests on oxides, the gap in r²SCAN with a U missed measured ones by 0.5 eV on average, and was about as often too wide as too narrow."], "caution": "Some of these results are doubtful; see the notes after them.", "values": {"magnetic_order": "ferrimagnetic", "kind_of_order_is_decided_in_this_method": false, "net_moment_μB_per_formula_unit": 2.0, "magnetisation_T": 0.049, "site_moments_μB": {"Co": -2.62, "V1": 0.83, "V2": 1.52, "V3": 1.49, "O1": -0.03, "O12": -0.03}, "with_spin_orbit": {"sizes_of_spin_moments_μB": {"Co": 2.62, "V": {"from": 0.83, "to": 1.52}}, "net_spin_moment_μB_per_formula_unit": 2.0}, "without_it_on_the_same_k_points": {"sizes_of_spin_moments_μB": {"Co": 2.62, "V": {"from": 0.83, "to": 1.52}}, "net_spin_moment_μB_per_formula_unit": 2.0}, "list_of_orders": [{"order": "the ground state's order (spins opposed in none of the V1–V3 pairs at 4.56 Å, all of the Co–V2 pairs at 4.72 Å and none of the V1–V2 pairs at 4.77 Å)", "energy_meV_per_magnetic_atom": -0.2}, {"order": "spins opposed in all of the V1–V3 pairs at 4.56 Å, none of the Co–V2 pairs at 4.72 Å and none of the V1–V2 pairs at 4.77 Å", "energy_meV_per_magnetic_atom": -0.1}, {"order": "spins opposed in all of the V1–V3 pairs at 4.56 Å, none of the Co–V2 pairs at 4.72 Å and all of the V1–V2 pairs at 4.77 Å", "energy_meV_per_magnetic_atom": 0.0}, {"order": "parallel spins", "energy_meV_per_magnetic_atom": 0}]}, "structure": {"cell": {"a": 8.341, "b": 8.408, "c": 9.073, "alpha": 90.27, "beta": 117.14, "gamma": 119.06}, "sites": [["Mg", "1a", -0.0086, -0.0052, -0.0009], ["Co", "1a", 0.2963, 0.2732, 0.895], ["Sn", "1a", 0.4656, 0.915, 0.8126], ["Sn", "1a", 0.6131, 0.4263, 0.406], ["V", "1a", 0.2795, 0.7437, 0.3934], ["V", "1a", 0.8782, 0.0706, 0.2843], ["V", "1a", 0.9009, 0.5675, 0.8031], ["P", "1a", 0.0763, 0.4452, 0.5831], ["P", "1a", 0.0943, 0.3805, 0.0988], ["P", "1a", 0.3641, 0.9372, 0.0907], ["P", "1a", 0.364, 0.1545, 0.5827], ["P", "1a", 0.7859, 0.8723, 0.5934], ["P", "1a", 0.8086, 0.6665, 0.0946], ["O", "1a", 0.008, 0.6966, 0.2621], ["O", "1a", 0.175, 0.1399, 0.4255], ["O", "1a", 0.2058, 0.5079, 0.2809], ["O", "1a", 0.1983, 0.6511, 0.567], ["O", "1a", 0.219, 0.7835, 0.9103], ["O", "1a", 0.2358, 0.4192, 0.7272], ["O", "1a", 0.2565, 0.3878, 0.0623], ["O", "1a", 0.2941, 0.0776, 0.0767], ["O", "1a", 0.3466, 0.1222, 0.7443], ["O", "1a", 0.3536, 0.8484, 0.233], ["O", "1a", 0.3993, 1.0016, 0.5376], ["O", "1a", 0.5549, 0.7988, 0.5509], ["O", "1a", 0.565, 0.3542, 0.6275], ["O", "1a", 0.5904, 0.033, 0.1201], ["O", "1a", 0.6192, 0.4718, 0.0445], ["O", "1a", 0.7916, 0.836, 0.127], ["O", "1a", 0.8081, 0.6968, 0.6144], ["O", "1a", 0.8096, 0.93, 0.4454], ["O", "1a", 0.8721, 0.7114, 0.9537], ["O", "1a", 0.9078, 0.4417, 0.6211], ["O", "1a", 0.94, 0.4216, 0.9568], ["O", "1a", 0.9534, 0.1739, 0.0999], ["O", "1a", 0.9408, 0.3031, 0.4068], ["O", "1a", 0.9467, 0.0252, 0.7688]], "relaxed_in": "r²SCAN+U (U = 2.3 eV on Co and 1 eV on V)", "starting_structure": "a calculated one from the Materials Project"}, "ground_state": {"method": "r²SCAN+U", "program": "dft", "energy_above_hull_meV_per_atom": 60}, "notes_on_the_results": {"notes": ["By their coarse meshes of k-points, the list's energies can be several meV off.", "The lowest orders that were compared lie within 1 meV per magnetic atom of each other, so in this method the crystal would order only below about 10 K, if at all, unless other pairs of spins couple more strongly.", "The magnetic order is undecided, since the lowest states are too close to rank with confidence. One of them has opposed spins and no net moment, and the values are for another. Spins are parallel out to 4.56 Å, and opposed in all of the Co–V2 pairs at 4.72 Å and in none of the V1–V2 pairs at 4.77 Å.", "This is the lowest state found from 65 collinear starts. The list's distances and energies, per Co or V atom, are from rougher runs with fewer k-points, on the structure relaxed from parallel spins. With the full k-points, and relaxed only where that promised a gain, this state lies 0.2 meV per Co or V atom below parallel spins. Relaxing this order promised next to no gain, so its structure is the one to which the parallel start relaxed. The list leaves out further states, from 0.0 up.", "The electrons with a U may settle in several states, and this is the lowest that a search found in this cell."]}}